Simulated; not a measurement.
{"formula": "CaTiO3", "space_group": "I4/mcm", "property": "electronic permittivity and Born charges", "method": {"name": "HSE06 perturbation theory, with the ions held, on the structure from r²SCAN", "program": "dft", "known_error": "In our tests of HSE06 on 19 crystals without moments, the electronic permittivity was typically 2% from the measured one, and at worst 35% too low."}, "notes": ["The indices and the reflectance, at normal incidence, hold well below the gap and above the vibrations, and the polarisability is by Clausius and Mossotti's relation. A single permittivity is a mean over directions, and the single index and the reflectance follow from the mean electronic permittivity. The principal indices are listed lowest first, and the birefringence is their spread.", "Tensors have x along a and y in the plane of a and b, and a Born tensor is that of the atom at its site's listed position, with a row for each direction of the field. An element's sites are numbered in the structure's order.", "The remaining notes are on the crystal's structure and ground state.", "The gap in r²SCAN is typically 20 to 30% too narrow, by our tests."], "caution": "Some of these results are doubtful; see the notes after them.", "values": {"electronic_permittivity": 5.05, "refractive_index": 2.25, "principal_refractive_indices": [2.243, 2.243, 2.255], "birefringence": 0.012, "reflectance_below_the_gap": 0.148, "electronic_polarisability_Å3_per_formula_unit": 7.67, "electronic_permittivity_tensor": [[5.03, 0, 0], [0, 5.03, 0], [0, 0, 5.09]], "born_charges_e": [{"site": "Ca", "mean": 2.45, "tensor": [[2.37, 0, 0], [0, 2.37, 0], [0, 0, 2.61]]}, {"site": "Ti", "mean": 6.67, "tensor": [[6.64, -0.72, 0], [0.72, 6.64, 0], [0, 0, 6.74]]}, {"site": "O1", "mean": -3.02, "tensor": [[-1.84, 0, 0], [0, -1.84, 0], [0, 0, -5.39]]}, {"site": "O2", "mean": -3.05, "tensor": [[-3.59, 1.69, 0], [1.69, -3.59, 0], [0, 0, -1.97]]}]}, "measured": ["Measured on CaTiO3 (Pnma): electronic permittivity 5.7 (single crystal, infrared reflectivity fit).", "Measured on CaTiO3 (perovskite, Pnma): electronic permittivity 6.3.", "Measured on CaTiO3 (Pnma): electronic permittivity 6 (from n squared).", "Measured on CaTiO3 (Pnma): refractive index 2.35 (average index).", "Measured on CaTiO3 (Pnma): refractive index 2.4 (single crystal, at 589 nm).", "Measured on CaTiO3 (perovskite, orthorhombic, Pnma): refractive index 2.38 (at 589 nm).", "Measured on CaTiO3 (perovskite, Pnma): size of the birefringence 0.017 (at 589 nm).", "Measured on CaTiO3 (perovskite, orthorhombic, Pnma): size of the birefringence 0.002 (single crystal, at 589 nm)."], "structure": {"cell": {"a": 5.362, "c": 7.778}, "sites": [["Ca", "4b", 0, 0.5, 0.25], ["Ti", "4c", 0, 0, 0], ["O", "4a", 0, 0, 0.25], ["O", "8h", 0.1914, 0.6914, 0]], "relaxed_in": "r²SCAN", "starting_structure": "a calculated one from the Materials Project"}, "ground_state": {"method": "r²SCAN", "program": "dft", "energy_above_hull_meV_per_atom": 18, "magnetic_order": "none"}, "notes_on_the_results": {"notes": ["The structure's stability wasn't tested in HSE06. In r²SCAN a vibration at Γ is imaginary, at 106i cm⁻¹.", "The remaining notes are on the crystal's structure and ground state.", "The crystal lies 18 meV per atom above another structure of this formula, a measured one (COD 1567488) in space group Pnma."]}, "run_times": {"this_property": ["HSE06 single point (10 atoms, 75 k-points): 15 s on 16 vCPUs (AMD EPYC).", "HSE06 DFPT permittivity and Born charges with their ground state (10 atoms, 75 k-points, 144-point k-mesh for the field's response in a reduced basis, 3×3×3 k-mesh for the exact exchange in that response): 17 min on 32 vCPUs (AMD EPYC).", "Together these used 9.1 vCPU-hours."]}}